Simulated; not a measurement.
{"formula": "As8Se9", "space_group": "R-3m", "property": "electronic permittivity and Born charges", "method": {"name": "HSE06 perturbation theory, with the ions held, on the structure from r²SCAN+rVV10", "program": "dft", "known_error": "In our tests of HSE06 on 19 crystals without moments, the electronic permittivity was typically 2% from the measured one, and at worst 35% too low."}, "notes": ["HSE06, or a U, can also open a gap in a crystal that is really a metal, and an insulator's response then doesn't apply to it.", "The structure's stability wasn't tested in HSE06."], "caution": "Some of these results are doubtful; see the notes after them.", "structure": {"cell": {"a": 3.765, "c": 95.658}, "sites": [["As", "6c", 0, 0, 0.1163], ["As", "6c", 0, 0, 0.1735], ["As", "6c", 0, 0, 0.3517], ["As", "6c", 0, 0, 0.4131], ["Se", "3a", 0, 0, 0], ["Se", "6c", 0, 0, 0.0646], ["Se", "6c", 0, 0, 0.2352], ["Se", "6c", 0, 0, 0.2998], ["Se", "6c", 0, 0, 0.465]], "relaxed_in": "r²SCAN+rVV10", "starting_structure": "a guess, made by putting other elements into another crystal's structure, and relaxing or resizing it with learned potentials"}, "values": {"electronic_permittivity": null, "refractive_index": null, "principal_refractive_indices": null, "birefringence": null, "reflectance_below_the_gap": null, "electronic_polarisability_Å3_per_formula_unit": null, "electronic_permittivity_tensor": null, "born_charges_e": null}, "ground_state": {"method": "r²SCAN+rVV10", "program": "dft", "energy_above_hull_meV_per_atom": 36, "magnetic_order": "none"}, "notes_on_the_results": {"notes": ["The numbers that follow are only as calculated, and are too unsure to count as results. The response to a field didn't converge with the k-points of our usual mesh, and no finer one was run. In HSE06 the least direct gap is under our limit of 0.3 eV, below which the response to a field may not be converged.", "Electronic permittivity ε∞, with the ions held: 33.33 in the plane of a and b and 27.96 along c, with a mean of 31.54. Well below the gap and above the vibrations, the mean gives a refractive index of 5.616, and the birefringence is 0.486, with the lower index for a field along c.", "Born charges in e, as means over directions, with their range over an element's sites: As −0.28 to +6.83, Se −5.79 to −3.36.", "The crystal has no gap in r²SCAN+rVV10, and a separate run found one of 0.09 eV in HSE06.", "Where the gap without exact exchange is narrow or closed, as it is here, HSE06's electronic permittivity can be far off.", "The remaining notes are on the crystal's structure and ground state.", "Another structure of this formula, one built by analogy with a form of As₈S₉, in space group P2/c, made of separate As₄Se₄ and As₄Se₅ groups, lies 14 meV per atom below the crystal.", "The ground state's bands, in r²SCAN+rVV10, touch or overlap only slightly, and that functional can close a real gap."]}, "run_times": {"this_property": ["HSE06 single point (17 atoms, 49 k-points): 35 s on 16 vCPUs (AMD EPYC).", "HSE06 DFPT permittivity and Born charges with their ground state (17 atoms, 49 k-points): 48 min on 32 vCPUs (AMD EPYC).", "Together these used 26 vCPU-hours."]}}